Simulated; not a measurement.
{"film": "amorphous InGaZnO₄ (cooled at 270 K/ps)", "defect": "one added F", "series": "Added F atoms in amorphous InGaZnO₄ (cooled at 270 K/ps), from site to site", "method": "Plane-wave PAW DFT in our DFT code, at the one k-point (¼, ¼, ¼) and at the film's own fixed lattice. r²SCAN found the structures, with the middle of a smooth cutoff at 330 eV in the searches and then at 540 eV. HSE06, DD-PBE0 and HISS are single points at those structures, at 510 eV. DD-PBE0 has 1/ε∞ = 0.279 of exact exchange, by the film's calculated ε∞, and HISS is a double range-separated hybrid. An even number of electrons was relaxed without spin, and then tested for a lower magnetic state in r²SCAN, but not in the hybrids. \"HSE06, relaxed\" is no single point, but has each structure converged again in HSE06. At each charge DFT relaxed starting structures about the site. Where a first round of those gave a form of the wanted sort, with an even number of electrons, a learned potential proposed more. The lowest form of that sort was taken, which needn't be the lowest in the cell. Where hops were searched, it then settled, step by step, into any lower minimum that it reaches with its charge kept, either over less than 0.2 eV or, if that minimum is no hop away, by a way no higher than its lowest hop. The film wasn't annealed about it. Only the ion F⁻ was searched, between the film's atoms or in the place of an O that it pushes out. The first starts lay within about 3.5 Å of the chosen O, and were followed wherever they relaxed to. A formation energy has the Fermi level at the same method's conduction edge, counts F from ½F₂ at rest, and has Kumagai and Oba's correction for a charge's images. The edges are from a 2×2×2 mesh through Γ. Electrons that spread over more than a quarter of the atoms are the band's, and give no value. Atoms' charges and spins, lengths and harmonic wavenumbers are r²SCAN's, the last with all but the defect's own atoms held. A free energy adds the ideal gases, those atoms' modes and an O₂'s spin states, less the chosen O's three modes for each O of the film that those atoms include or replace, and no other change in the film's vibrations or edges. To see whether the glass itself had relaxed, each of r²SCAN's forms was undone and relaxed, which can miss a gain. A form one hop away wasn't, and may include one. It's the end of a hop that was recorded, and others may end lower. In, Ga and Zn count as bonded to O, F or N within 2.65, 2.35 and 2.5 Å, and to Cl within 0.35 more. Two anions are bonded within 2.1 Å, or 2.3 with Cl. A metal's count of O leaves out an added O₂. Its bond to O is broken or made if it passes that length by 0.15 Å on both sides. Coordinates are in Å from the middle of the defect's anions, or from the O that has most of a lone hole, as are a form's distances to the chosen site and to other forms. The film's change leaves out any atom that is added or taken out, with its bonds.", "film's_making": "The film is modelled by 8 cubic, periodic and stoichiometric cells of 168 atoms, with no surface and no hydrogen of their own. A learned potential cooled each from a melt, at 270 K/ps from 1,900 to 700 K, at no pressure. r²SCAN relaxed the cells to zero pressure, though a cube keeps a shear stress of about 1 GPa, and aged them: it put a vacancy (neutral, and +2) or a proton at each O, or a hydride beside each metal atom, relaxed, undid that and relaxed again, and kept any form that was over 0.04 eV lower with no O–O or metal–metal bond. A wider search can still find lower ones. A sputtered or ALD film isn't made so, and its structure may differ.", "known_errors": "At 30 sites of ten such defects in three compositions, r²SCAN's search was repeated with up to twice the starts and other random shakes. Of their 55 forms, 51 kept their energy within 0.05 eV. The other four differed by 0.3 to 0.5 eV (20 to 35% of r²SCAN's mean gap), two each way, so a search can miss a lower form. In cells four times as large, relaxed again in r²SCAN at the lower cutoff and with no new search, 55 formation energies moved by 0.13 eV, and 39 levels by 0.12 (root mean squares; both about 9% of that gap). Those of charged added O, of two holes and of two trapped electrons moved by up to 0.5. At the same structures, 16 r²SCAN levels differed in VASP by 0.04 eV, and 47 formation energies by 0.08 (root mean squares; 3 and 6% of that gap).", "lab_check": "No energy or level of this defect in an amorphous film was compared with a measurement, so those and their trends with composition are unchecked. In crystals, the enthalpies of making ZnF₂ and GaF₃ from their metals' oxides and F₂, with O₂ given off, were compared with measured ones, at 298 K and with r²SCAN's harmonic modes. HSE06's were 2.5% off (0.05 eV for each F; a root mean square), within our bar of 0.2 eV, r²SCAN's and DD-PBE0's 3%, and HISS's 6%. HSE06's gap of amorphous InGaZnO₄ is 21% under measured ones, and DD-PBE0's and HISS's are 8 to 9% over.", "cell": {"atoms": "In24 Ga24 Zn24 O96", "side_Å": 12.9, "film's_density_g/cm³": 5.75}, "site": "cell 7, site 145, an O that was chosen at random, apart from its cell's others", "cell's_gap_eV": {"r²SCAN": 1.48, "HSE06": 2.6, "DD-PBE0": 3.58, "HISS": 3.5, "HSE06, relaxed": 2.66}, "calculated_static_permittivity_in_the_correction": 12.3, "charges": [{"charge": "−1", "starting_structures": "45", "it_is": "a fluoride ion", "its_anions": [{"atom": "F", "its_metals_(and_how_many_O_each_has)": "Zn at 1.99 Å (4 O), In at 2.09 Å (5 O), Zn at 2.36 Å (4 O)", "Bader_charge_e": -0.8}], "from_the_chosen_site_Å": 2.18, "film's_change": {"furthest_move": "O by 0.66 Å", "move_over_0.5_Å": "1 O", "bonds_broken": "1 Zn–O"}, "atoms_within_3.5_Å_xyz": "F 0.00 0.00 0.00; Zn -0.75 0.14 -1.84; In -0.95 -0.64 1.74; Zn 1.21 1.64 1.19; O 1.21 1.03 -1.91; Ga 2.41 -0.18 -1.02; O 1.53 -1.82 -1.17; O -2.43 -1.27 0.35; O -2.04 1.28 1.40; O 0.55 0.57 2.68; O 2.71 0.39 0.71; O 0.23 2.85 0.02; O 0.69 -2.07 1.90; Ga -1.55 2.50 0.15; O -2.25 1.45 -1.28; Ga 1.07 -2.86 0.25; O -1.48 -1.62 -2.32; Ga -1.94 -2.61 -0.81", "its_own_atoms'_wavenumbers_cm⁻¹": [483, 293, 200], "formation_energy_eV": {"r²SCAN": -3.19, "HSE06": -3.14, "DD-PBE0": -3.61, "HISS": -3.83, "HSE06, relaxed": -3.17}, "of_which_the_images'_correction_in_r²SCAN_eV": 0.12, "to_add_for_a_free_energy_eV": {"against": "1 bar of F₂", "100 °C": 0.34, "250 °C": 0.46}}], "note_on_the_runs": "A run of rough relaxations has up to four, with the time of all and the steps of the longest.", "run_times": ["rough r²SCAN relaxations of a search, in our DFT code, 13 runs (168 to 169 atoms): 104 to 808 s each on 4 vCPUs (AMD EPYC, Intel Xeon).", "relaxations with a learned potential, and not DFT (169 atoms): 6 s on one shared H100.", "r²SCAN relaxation and single point, in our DFT code (169 atoms): 193 s on 8 vCPUs (AMD EPYC).", "single points in HSE06, DD-PBE0, HISS, with the search for lower states, in our DFT code (169 atoms): 61 s on one H100.", "HSE06 relaxation and single point, in our DFT code (169 atoms): 29 s on one H100.", "r²SCAN force constants by finite differences, in our DFT code, 2 runs (168 to 169 atoms): 192 to 214 s each on 8 vCPUs (AMD EPYC).", "the molecule F₂ in each method, with its modes, in our DFT code (2 atoms): 166 s on 8 vCPUs (AMD EPYC).", "rough r²SCAN relaxations of a search, in our DFT code (168 atoms): 44 s on 8 vCPUs (AMD EPYC).", "r²SCAN relaxation and single point, in our DFT code (168 atoms): 13 s on one H200.", "single points in HSE06, DD-PBE0, HISS, with the search for lower states, in our DFT code (168 atoms): 37 s on one H200.", "HSE06 relaxation and single point, in our DFT code (168 atoms): 21 s on one H200.", "single points in r²SCAN, HSE06, DD-PBE0, HISS, with the search for lower states, in our DFT code (168 atoms): 123 s on one H200.", "single points in HSE06, with the search for lower states, in our DFT code (168 atoms): 37 s on one H200."]}